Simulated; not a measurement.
{"formula": "VRu2Rh", "space_group": "P4/mmm", "property": "band gap", "method": {"name": "HSE06, without phonons or spin–orbit coupling", "program": "dft", "known_error": "In our tests HSE06 closed several narrow gaps, of up to 0.3 eV, and an optical one of 0.75 eV. A zero can also be false where the real crystal has a lower symmetry."}, "structure": {"cell": {"a": 3.762, "c": 3.795}, "sites": [["V", "1a", 0, 0, 0], ["Ru", "2e", 0, 0.5, 0.5], ["Rh", "1c", 0.5, 0.5, 0]], "relaxed_in": "r²SCAN", "starting_structure": "a calculated one from the Alexandria database"}, "values": {"band_gap_eV": 0.0}, "ground_state": {"method": "r²SCAN", "program": "dft", "energy_above_hull_meV_per_atom": 63, "band_gap_eV": 0.0, "magnetic_order": "none"}, "run_times": {"this_property": ["HSE06 single point with band energies (4 atoms, 250 k-points, bands at 8 k-points): 9 s on 16 vCPUs (AMD EPYC)."]}}